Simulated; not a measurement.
{"formula": "Ta4GaP", "space_group": "P4/mcc", "property": "optical response and colour of a metal", "method": {"name": "r²SCAN", "program": "dft", "known_error": "In our tests on 21 metals, its reflectance near 633 nm missed the measured one by 4 percentage points in the median, but by 19 to 28 in copper, TiN and AuAl₂, and in an earlier test by 38 in VN."}, "notes": ["The spectrum is that of independent particles, without local fields or spin–orbit coupling. The free electrons' damping isn't calculated, but taken as 0.1 eV. The transitions between bands are smeared by 0.1 eV, and their lifetimes, which would smooth peaks and dips, are left out.", "A reflectance is a flat surface's at normal incidence, and the colour is that of its mirror reflection in daylight. They and ε are means over polarisations. The film is free-standing and has that mean ε, and the sunlight is AM1.5G. The sphere is far smaller than the wavelength, and a value for a range is a mean over photon energy.", "The lowest plasmon is taken as the first energy at which ε₁ rises through zero with an ε₂ under 2, or under 5 if that zero is sharp. The strongest peak of energy loss can lie far higher. Over 8 eV ε₁ often grazes zero, so the plasmon can be many eV wide, and another zero could have counted. Its energy hasn't been tested against measurement."], "structure": {"cell": {"a": 6.138, "c": 5.121}, "sites": [["Ta", "8m", 0.1732, 0.3487, 0], ["Ga", "2a", 0, 0, 0.25], ["P", "2c", 0.5, 0.5, 0.25]], "relaxed_in": "r²SCAN", "starting_structure": "a calculated one from the Alexandria database"}, "values": {"unscreened_plasma_energy_of_free_electrons_eV": 2.65, "polarisation_of_plasmon_and_onset": "none, as they are those of the mean ε", "lowest_plasmon_eV": 20.89, "interband_onset_eV": null, "reflectance_percent": {"450 nm": 52, "550 nm": 54, "633 nm": 56, "650 nm": 56}, "permittivity_at_633_nm": {"ε1": 5.4, "ε2": 28}, "interband_ε2": {"0.5 eV": 67, "0.75 eV": 48, "1 eV": 33, "1.25 eV": 28, "1.5 eV": 27, "2 eV": 27, "3 eV": 20, "5 eV": 11}, "colour_CIELAB": {"L*": 79, "a*": 1, "b*": 2, "C*": 2}, "sunlight_absorbed_by_an_opaque_piece_percent": 43, "daylight_through_a_10_nm_film_percent": 18, "width_of_hyperbolic_range_eV": 0.0, "absorption_of_a_small_sphere_in_water_um2_per_um3": {"400 to 700 nm": 11, "700 to 1350 nm": 4.3}, "mean_interband_ε2_from_800_to_2500_nm": 38}, "ground_state": {"method": "r²SCAN", "program": "dft", "energy_above_hull_meV_per_atom": 50, "magnetic_order": "none"}, "notes_on_the_results": {"notes": ["The free electrons' plasma energy is 2.65 eV (2.6 across c and 2.7 along c). The mean ε₁ first rises through zero at 0.92 eV, but with an ε₂ of 38 that is too damped to count as a plasmon. The lowest zero that is sharp, or has little loss, is the plasmon at 20.89 eV.", "The mean ε₂ of the transitions between bands is already over 1 at 0.3 eV, the lowest energy that is looked at, so no onset is given. A clear window, in which it stays under 1 just above the plasmon, is looked for only where the plasmon lies under 5 eV.", "The absorption of a small sphere of it in water has no strong, clear peak between 0.5 and 5 eV, but rises to 44 μm² per μm³ by 5 eV. The sphere's plasmon needs ε₁ near −3.5 and a small ε₂.", "From 3.29 eV to 4.28 eV, ε₁ is negative for one polarisation and positive for another, and that is the widest of several such stretches. But to count as hyperbolic it has to be larger in size than ε₂ in both, and no such range is 0.05 eV wide. Within that stretch it comes nearest at 3.59 eV, where ε is −1.6 + 14i across c and 1.5 + 13i along c.", "The remaining notes are on the crystal's structure and ground state.", "Spin–orbit coupling takes the ground state's density of states at the Fermi level from 0.48 to 0.37 per eV per atom."]}, "run_times": {"this_property": ["r²SCAN single point with independent-particle optics (12 atoms, 300 k-points, 150-point k-mesh for the optics, 170 bands, k·p interpolation between the k-points): 99 s on 4 vCPUs (AMD EPYC)."]}}